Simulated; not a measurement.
{"formula": "B4C", "space_group": "Cm", "property": "relaxed structure and ground state", "method": {"name": "rVV10", "program": "VASP 6.6.1", "in_general": "The crystal is relaxed with density functional theory in VASP, a plane-wave PAW code, using rVV10, a nonlocal van der Waals functional, with spin. DFT starts from a learned potential's guess (PET-MAD or PET-OMat) where that lies near the starting structure, and from the starting structure too where the guess goes far. A few collinear magnetic orders are tried wherever a moment survives, and the relaxation keeps the starting symmetry unless such an order lowers it. All this is at 0 K, for perfectly ordered crystals, without zero-point energy, spin–orbit coupling or a Hubbard U. VASP gives the energies, forces and stresses, and our own optimiser moves the atoms and the cell, with the stress corrected for the finite cutoff.", "caveats": ["Real boron carbide has mostly B₁₁C icosahedra and C–B–C chains, and is rhombohedral because the C takes different places in different icosahedra. In this ordered monoclinic model it always takes the same."]}, "structure": {"cell": {"a": 8.776, "b": 5.615, "c": 5.066, "beta": 118.84}, "sites": [["B", "2a", 0, 0, 0], ["B", "2a", 0.1855, 0, 0.656], ["B", "2a", 0.3836, 0, 0.6309], ["B", "2a", 0.694, 0, 0.8091], ["B", "4b", 0.0249, 0.1623, 0.3237], ["B", "4b", 0.1328, 0.2564, 0.1189], ["B", "4b", 0.2511, 0.2539, 0.5136], ["B", "4b", 0.3571, 0.161, 0.3046], ["C", "2a", 0.1965, 0, 0.9934], ["C", "2a", 0.5733, 0, 0.9239], ["C", "2a", 0.817, 0, 0.7008]], "relaxed_in": "rVV10", "starting_structure": "a calculated one from the Materials Project", "before_relaxation": {"space_group": "Cm", "cell": {"a": 8.755, "b": 5.594, "c": 5.046, "beta": 118.8}, "sites": [["B", "2a", 0, 0, 0], ["B", "2a", 0.1852, 0, 0.6566], ["B", "2a", 0.3833, 0, 0.631], ["B", "2a", 0.6939, 0, 0.8082], ["B", "4b", 0.0248, 0.1625, 0.3239], ["B", "4b", 0.1327, 0.2569, 0.1184], ["B", "4b", 0.2509, 0.2544, 0.5141], ["B", "4b", 0.3566, 0.161, 0.3039], ["C", "2a", 0.1964, 0, 0.9943], ["C", "2a", 0.5729, 0, 0.9228], ["C", "2a", 0.8176, 0, 0.7012]]}}, "values": {"volume_Å3_per_atom": 7.29, "density_g_per_cm3": 2.52, "formation_energy_eV_per_atom": -0.113, "band_gap_eV": 3.03, "least_direct_gap_eV": 3.24, "magnetic_order": "none"}, "notes_on_the_results": {"notes": ["Relaxed B₄C: space group Cm, 15 atoms in the primitive cell, 7.29 Å³ per atom, 2.52 g/cm³", "Neighbours: B1 and B6 have 2 C at 1.59 to 1.77 Å and 4 B at 1.75 to 1.81 Å. B2, B3 and B7 have 1 C at 1.61 to 1.66 Å and 5 B at 1.75 to 1.83 Å. B4 has 2 C at 1.43 Å (179° apart). B5 has 6 B at 1.74 to 1.83 Å. B8 has 5 B at 1.74 to 1.81 Å and 1 C at 1.77 Å. C1 has 6 B (1 at 1.66, 1 at 1.74 and 4 at 1.77 Å). C2 has 4 B (1 at 1.43, 1 at 1.61 and 2 at 1.62 Å). C3 has 4 B (1 at 1.43, 1 at 1.59 and 2 at 1.62 Å).", "Formation energy: −0.113 eV per atom, from α-rhombohedral B (space group R-3m) and graphite (space group P6_3/mmc).", "Magnetism: no moments survive from a start with parallel spins.", "Band gap (rVV10): 3.03 eV, indirect, from the zone-boundary point k = (1, 0, 0) to the zone-boundary point k = (0, 0, 0.5). The least direct gap is 3.24 eV, at the zone-boundary point k = (0, 0, 0.5). Here k is in the reciprocal axes of the conventional cell."]}, "run_times": {"this_calculation": ["The learned potential PET-MAD, first guess at the structure, which DFT may not use (15 atoms): 10 s on 4 vCPUs (AMD EPYC).", "VASP, rVV10 single point, 2 runs (15 atoms): 21 s (48 k-points, spin-polarised, light settings) and 45 s (189 k-points) on 32 vCPUs.", "The learned potential PET-OMat, finite-difference Hessian to precondition DFT's relaxation (15 atoms): 12 s on 4 vCPUs (AMD EPYC).", "VASP, rVV10 relaxation (15 atoms, 48 k-points, 4 steps): 6.0 min on 32 vCPUs (AMD EPYC).", "VASP, rVV10 single point with band energies (15 atoms, 80 k-points, bands at 174 k-points): 59 s on 32 vCPUs (Intel Xeon).", "Together these used 4.4 vCPU-hours."]}}